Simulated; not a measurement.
{"material": "amorphous Zn₄₀Ga₂₄Si₂₁Sn₁₅ oxide", "family": "amorphous oxide semiconductors", "design": {"base": "Zn", "second": "Ga", "second_percent": 24, "third": "Sn", "third_percent": 15, "fourth": "Si", "fourth_percent": 21}, "nominal_atomic_percent": {"Ga": 9.68, "O": 59.68, "Si": 8.47, "Sn": 6.05, "Zn": 16.13}, "method": "The learned potential PET-MAD-S 1.6 cooled 6 melts of about 102 atoms (starting temperature 3300 to 4100 K) at 72 to 90 K/ps, with its pressure corrected to DFT's, to 45% of their starting temperature, and then to 300 K in a few ps. r²SCAN+rVV10 then relaxed each glass's atoms and volume at 0 K. Springs kept the hot anions from pairing. So fast a quench leaves more disorder than a real glass has, and the composition may really crystallise or unmix. VASP then calculated the cells in r²SCAN+rVV10 at one k-point, without spin. A cell counts as relaxed if no force is over 0.15 eV/Å. A learned potential proposes how the ions follow a strain or a field, and directions in which it slides are pinned. That can leave one cell's modulus a fifth too high. The moduli are Voigt's averages, an upper bound. Neighbours are counted within 1.32 times the cation's usual distance to its three nearest anions, and their means are over the cations. The mean bond length averages each kind of bond's median. The formation energy is from the elements' crystals and molecules, whose runs had their own cutoff and k-meshes, with no correction. The electrons' responses are plain r²SCAN's. ε∞ is from our DFT code, by perturbation theory on a 3×3×3 mesh, with the cells as VASP had relaxed them. The ions' part of κ is VASP's, with Born charges from a finite field at one k-point. The spectrum is VASP's, of independent electrons on a 3×3×3 mesh, with the empty bands raised by HSE06's shift. Tauc's line is fitted where α is 30,000 to 200,000 per cm, and no gap is given where it ends well below the cells' lowest transitions. The index is at 633 nm, from our DFT code's ε∞, with that spectrum's dispersion.", "check_against_measurements": {"summary": "Against measurements on dense films and bulk glasses of oxides and oxynitrides, this method's mean error, and its root-mean-square error in a change, were: density 1% low and 5% (45 cases); Young's modulus 18% low and 21% (29 cases); index 1% high and 3% (34 cases); dielectric constant κ 3% low and 37% (76 cases); Tauc gap 13% low and 23% (31 cases, and 1 with no value). Over amorphous materials of all sorts, they were 1% high and 2% for 50 bond lengths, and 1% high and 13% for 53 coordination numbers. No formation energy or thermal conductivity was compared. Those cases had ε∞ from VASP's finite field at one k-point, so the index and κ with our DFT code's ε∞ haven't been compared with measurements.", "properties": {"density": {"bar": "met", "least_change_taken_as_resolved": "12%"}, "Young's modulus": {"bar": "missed, with an error in a change of 21% (23% among films), against a bar of 11% and 64% for predicting no change", "least_change_taken_as_resolved": "26%"}, "refractive index": {"bar": "missed, with an error in a change of 4.1% among films, against a bar of 3.5% and 19% for predicting no change", "least_change_taken_as_resolved": "7%"}, "dielectric constant κ": {"bar": "missed, with an error in a change of 37% (45% among films), against a bar of 15% and 90% for predicting no change", "least_change_taken_as_resolved": "57%"}, "mean bond length": {"bar": "missed, with an error in a change of 2.7% among films, against a bar of 2% and 22% for predicting no change", "least_change_taken_as_resolved": "4%"}, "mean coordination number": {"bar": "missed, with an error in a change of 13% (15% among films), against a bar of 10% and 69% for predicting no change", "least_change_taken_as_resolved": "17%"}}}, "density_g_per_cm3": {"mean": 4.838, "standard_error": 0.063, "cells": 6}, "youngs_modulus_gpa": {"mean": 88.729, "standard_error": 2.829, "cells": 6}, "refractive_index": {"mean": 1.867, "standard_error": 0.012, "cells": 4}, "static_dielectric_constant": {"mean": 10.254, "standard_error": 0.353, "cells": 4}, "mean_coordination": {"mean": 4.48, "standard_error": 0.037, "cells": 6}, "mean_bond_length_angstrom": {"mean": 1.913, "standard_error": 0.004, "cells": 6}, "formation_energy_ev_per_atom": {"mean": -2.035, "standard_error": 0.004, "cells": 6}, "reuss_lower_bound_on_youngs_modulus_gpa": 79.954, "neighbours": {"Ga": {"O": {"number": 4.483, "median_distance_angstrom": 1.892}}, "O": {"Ga": {"number": 0.739, "median_distance_angstrom": 1.892}, "Si": {"number": 0.563, "median_distance_angstrom": 1.631}, "Sn": {"number": 0.558, "median_distance_angstrom": 2.042}, "Zn": {"number": 1.168, "median_distance_angstrom": 2.001}}, "Si": {"O": {"number": 4.02, "median_distance_angstrom": 1.631}}, "Sn": {"O": {"number": 5.486, "median_distance_angstrom": 2.042}}, "Zn": {"O": {"number": 4.337, "median_distance_angstrom": 2.001}}}, "notes_on_the_results": {"remarks": ["HSE06's highest filled and lowest empty levels at Γ, which may be a defect's, lie 2.98, 3.23, 3.05, 3.41 eV apart in the cells. It puts the six levels on each side of the gap 1.26 eV further apart, on average, than r²SCAN does.", "No Tauc gap is given, since the fitted line ends below the cells' lowest transitions.", "The cells' own indices are 1.886, 1.834, 1.869, 1.879, and those cells' mean density is 4.779 g/cm³."]}, "run_times": ["r²SCAN response to a field in our DFT code, 4 runs (99 to 104 atoms): 26 to 31 s each on one H100."]}